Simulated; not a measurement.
{"formula": "BaIrO5", "space_group": "P-1", "property": "orbital make-up of the electronic states", "method": {"name": "r²SCAN, with Löwdin's projections of the states", "program": "our DFT code", "known_error": "In our tests on 61 crystals, our DFT code and VASP agreed within 0.05 eV on a centre and 1 point on a share nine times in ten, but another choice of orbitals often changes a share by 10 to 60% of itself, and typically moves a centre by 0.1 eV, or by 0.3 for an early metal's d and 0.7 for a metal's p."}, "notes": ["Our DFT code projects the states on free atoms' orbitals, made orthogonal by Löwdin's method, and our own script averages over energy, so counts and shares are approximate.", "A shell's centre is the mean energy of the middle 80% of its filled states, over all its element's atoms, and its marks are the means around their 10% and 90% points. Its count includes its share of the bonds, so a formally empty shell has one too.", "What a shell has below the lowest energy that is counted, as in the 2s bands of N, O and F, is left out, so its count can be short.", "Energies are from the valence-band top, and states are counted down to −12 eV, or −17 for Ba 5p. A shell may have gaps between its marks, so its centre is a mean and needn't be a level. Weight in a distant band can pull a mark far out, and the centre too.", "The shares of the highest filled and the lowest empty state are means over any states that are degenerate with them. Those within 0.3 eV can differ, since a flatter band nearby can outweigh that state.", "The rest of the states lies in shells that aren't named, such as most elements' outer s, or in no orbital, as between the atoms. Most metals' empty p shells aren't projected on, so their neighbours' counts and shares take in part of that weight.", "The empty d shell of Ba is projected on for the shares, and not for the counts.", "The d shell of Ba is wide enough to take in part of the neighbours' states, so its weight in the filled states can be too high.", "These states are calculated without spin–orbit coupling, which would split Ba 5p and Ir 5d, and could mix or swap the make-up of the band edges.", "The remaining notes are on the crystal's structure and ground state.", "The ground state's two gaps alone don't show whether spin–orbit coupling has inverted the bands.", "r²SCAN can choose the wrong magnetic order, or give one to a crystal that really has none."], "caution": "The crystal's structure or ground state is in some doubt; see the notes after the results.", "values": {"filled_shells": {"Ba 5p": {"electrons_per_atom": 5.9, "centre_eV": -11.04, "lower_mark_eV": -11.2, "upper_mark_eV": -9.8}, "Ir 5d": {"electrons_per_atom": 5.7, "centre_eV": -6.52, "lower_mark_eV": -7.3, "upper_mark_eV": -3.1}, "O 2p": {"electrons_per_atom": 4.8, "centre_eV": -3.05, "lower_mark_eV": -6.8, "upper_mark_eV": -1.1}}, "shares_within_0.3_eV_of_the_valence_band_top_percent": {"O 2p": 61, "Ir 5d": 35, "Ba 5d": 2, "the rest": 3}, "shares_within_0.3_eV_of_the_conduction_band_bottom_percent": {"O 2p": 58, "Ir 5d": 36, "Ba 5d": 3, "the rest": 3}, "shares_of_the_highest_filled_state_percent": {"O 2p": 64, "Ir 5d": 32, "Ba 5d": 2, "the rest": 2}, "shares_of_the_lowest_empty_state_percent": {"O 2p": 52, "Ir 5d": 39, "Ba 5d": 7, "the rest": 2}}, "structure": {"cell": {"a": 4.829, "b": 5.958, "c": 6.913, "alpha": 78.86, "beta": 83.51, "gamma": 89.91}, "sites": [["Ba", "2i", 0.1154, 0.2105, 0.1823], ["Ir", "2i", 0.4539, 0.6832, 0.3132], ["O", "2i", 0.1787, 0.7108, 0.1503], ["O", "2i", 0.2614, 0.8355, 0.4815], ["O", "2i", 0.2837, 0.396, 0.4865], ["O", "2i", 0.343, 0.0675, 0.8244], ["O", "2i", 0.3587, 0.5126, 0.8224]], "relaxed_in": "r²SCAN", "starting_structure": "a calculated one from the Alexandria database"}, "ground_state": {"method": "r²SCAN", "program": "our DFT code", "energy_above_hull_meV_per_atom": 127, "magnetic_order": "antiferromagnetic"}, "notes_on_the_results": {"notes": ["The highest energy at which Ba 5p holds most of the states is −10.84 eV, and the next band begins 3.30 eV above that.", "The remaining notes are on the crystal's structure and ground state.", "In r²SCAN, a gap as narrow as this crystal's is often half the real one, or less."]}, "run_times": {"this_property": ["Our DFT code, r²SCAN single point with density of states, 2 runs (28 atoms, 100 k-points, 648-point k-mesh for the density of states, spin-polarised): 6.7 to 7.8 min each on 16 vCPUs (AMD EPYC).", "Of these, the runs added for the analysis of the shells (methods run: r²SCAN) used 1.8 vCPU-hours.", "Of these, the runs added for the analysis of the band edges (methods run: r²SCAN) used 2.1 vCPU-hours.", "A calculation may also rest on runs that weren't added for it."]}}